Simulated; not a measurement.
{"formula": "TlAgPb2Cl6", "space_group": "R3", "property": "electric field gradients and quadrupole couplings", "method": {"name": "r²SCAN+rVV10", "program": "dft", "known_error": "In our tests on 74 crystals, 83 quadrupole couplings of various elements lay typically 10% from the measured ones, and within 25% four times in five, though small ones can be far off."}, "notes": ["The gradients are for atoms at rest. Vzz is the tensor's principal value of largest size. A coupling is the size of eQVzz/h, for the isotope's tabulated quadrupole moment Q (Stone, IAEA, INDC(NDS)-0833, 2021). A site's number counts its element's sites in the structure's order.", "Spin–orbit coupling is left out, which can move the gradients at and beside Tl and Pb. In our tests it moved some heavy elements' by next to nothing, and Bi's in Bi₂Se₃ by over half.", "We haven't compared a gradient at Tl, Pb1 and Pb2 with measurement, so the known error doesn't cover it.", "The remaining notes are on the crystal's structure and ground state.", "r²SCAN+rVV10 puts Cu's and Ag's filled d levels too high, so such a compound's gap is typically 1 to 2 eV too narrow, and can close.", "With spin–orbit coupling a gap in r²SCAN+rVV10 is usually too narrow, so it needn't be nearer the real one than the gap without."], "structure": {"cell": {"a": 7.45, "c": 18.708}, "sites": [["Tl", "3a", 0, 0, 0], ["Ag", "3a", 0, 0, 0.4829], ["Pb", "3a", 0, 0, 0.2714], ["Pb", "3a", 0, 0, 0.7833], ["Cl", "9b", 0.0361, 0.3459, 0.5433], ["Cl", "9b", 0.0353, 0.6191, 0.0418]], "relaxed_in": "r²SCAN+rVV10", "starting_structure": "a calculated one from the Alexandria database"}, "values": {"sites": {"Tl": {"Vzz_1e21_V_per_m2": 7.53, "asymmetry": 0.0}, "Ag": {"Vzz_1e21_V_per_m2": 1.34, "asymmetry": 0.0}, "Pb1": {"Vzz_1e21_V_per_m2": -0.48, "asymmetry": 0.0}, "Pb2": {"Vzz_1e21_V_per_m2": 1.86, "asymmetry": 0.0}, "Cl1": {"Vzz_1e21_V_per_m2": -5.24, "asymmetry": 0.07, "Vzz_axis": "at 85° to its shortest bond (to Ag)", "isotope": "35Cl", "quadrupole_coupling_size_MHz": 10.3, "highest_NQR_line_MHz": 5.18}, "Cl2": {"Vzz_1e21_V_per_m2": 7.05, "asymmetry": 0.17, "Vzz_axis": "at 15° to its shortest bond (to Pb)", "isotope": "35Cl", "quadrupole_coupling_size_MHz": 13.9, "highest_NQR_line_MHz": 7.0}}}, "ground_state": {"method": "r²SCAN+rVV10", "program": "dft", "energy_above_hull_meV_per_atom": 81, "magnetic_order": "none"}, "notes_on_the_results": {"notes": ["By Löwdin's projections, Cl1's p orbital along the axis of Vzz holds 1.90 electrons, and the two across it 1.80 each on average; Cl2's p orbital along the axis of Vzz holds 1.72 electrons, and the two across it 1.88 each on average. These counts move charge from anions to cations, so they compare only between sites with like neighbours, and to about 0.03 electron. In our tests an imbalance of under 0.2 electron followed the gradient poorly."]}, "run_times": {"this_property": ["r²SCAN+rVV10 single point with electric field gradients (10 atoms, 5×5×5 k-mesh): 39 s on 4 vCPUs (Intel Xeon).", "r²SCAN+rVV10 single point (10 atoms, 5×5×5 k-mesh): 45 s on 4 vCPUs (Intel Xeon).", "Together these used 5.6 vCPU-minutes."]}}